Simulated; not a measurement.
{"formula": "LaZn2Si2", "space_group": "I4/mmm", "property": "electric field gradients and quadrupole couplings", "method": {"name": "r²SCAN", "program": "dft", "known_error": "In our tests on 74 crystals, 83 quadrupole couplings of various elements lay typically 10% from the measured ones, and within 25% four times in five, though small ones can be far off."}, "notes": ["The gradients are for atoms at rest. Vzz is the tensor's principal value of largest size. A coupling is the size of eQVzz/h, for the isotope's tabulated quadrupole moment Q (Stone, IAEA, INDC(NDS)-0833, 2021)."], "caution": "Some of these results are doubtful; see the notes after them.", "values": {"sites": {"La": {"Vzz_1e21_V_per_m2": 6.58, "asymmetry": 0.0, "Vzz_axis": "along c", "isotope": "139La", "quadrupole_coupling_size_MHz": 32.8, "highest_NQR_line_MHz": 7.02}, "Zn": {"Vzz_1e21_V_per_m2": -2.71, "asymmetry": 0.0, "isotope": "67Zn", "quadrupole_coupling_size_MHz": 7.98, "highest_NQR_line_MHz": 2.4}, "Si": {"Vzz_1e21_V_per_m2": 3.29, "asymmetry": 0.0}}}, "structure": {"cell": {"a": 4.2, "c": 10.559}, "sites": [["La", "2a", 0, 0, 0], ["Zn", "4d", 0, 0.5, 0.25], ["Si", "4e", 0, 0, 0.3849]], "relaxed_in": "r²SCAN", "starting_structure": "a calculated one from the Alexandria database"}, "ground_state": {"method": "r²SCAN", "program": "dft", "energy_above_hull_meV_per_atom": 33, "magnetic_order": "none"}, "notes_on_the_results": {"notes": ["At Zn and Si, a coarser mesh of k-points may change the gradient by up to a quarter, or by 0.04 × 10²¹ V/m² where it is small.", "The remaining notes are on the crystal's structure and ground state.", "Learned potentials relaxed some other structures of this formula and put them higher, and DFT didn't calculate them, so one may still be lower."]}, "run_times": {"this_property": ["r²SCAN single point with electric field gradients, 2 runs (5 atoms): 13 s (1,944 k-points) and 19 s (4,608 k-points) on 4 vCPUs (AMD EPYC)."]}}